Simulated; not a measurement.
{"formula": "Sr8CaMg2", "space_group": "C2/m", "property": "relaxed structure and formation energy", "method": {"name": "r²SCAN", "program": "dft", "known_error": "On alloys and other crystals with few anions or none in our tests, it missed measured formation enthalpies by 0.05 eV per atom and volumes by 1.5% on average. Its competing phases and elements may have used any of our builds. Put on one zero, their energies agreed within 0.13 meV per atom in nine of ten, but about one magnetic run in fifty ended in another state."}, "notes": ["A learned potential took the relaxation's first steps, and DFT finished it. No distortion of lower symmetry was looked for, except any that an order of spins or orbitals brings, so the crystal may be unstable against one.", "The hull is built from a list of measured and predicted phases of these elements, in the same method. Most of those were relaxed by a learned potential and then loosely by DFT, which in a few left the potential's cell as it was.", "The states at the Fermi level are averaged over about 0.1 eV.", "A label such as Sr1 counts that element's sites, in the structure's order.", "The formation energy is relative to fcc Sr (ferromagnetic in r²SCAN, unlike the real metal; the moments lower that metal by about 8 meV per Sr atom), fcc Ca and hcp Mg.", "Our list of phases has no other structure of this formula, so none was compared."], "caution": "Some of these results are doubtful; see the notes after them.", "values": {"formation_energy_eV_per_atom": 0.022, "energy_above_hull_meV_per_atom": 57, "cohesive_energy_eV_per_atom": 1.78, "band_gap_eV": 0.0, "states_at_fermi_level_per_eV_per_atom": 0.96, "unenhanced_sommerfeld_coefficient_mJ_per_K2_per_mol_of_atoms": 2.25, "density_g_per_cm3": 2.48, "volume_Å3_per_atom": 48.11, "magnetic_order": "ferromagnetic", "kind_of_order_is_decided_in_this_method": false, "net_moment_μB_per_formula_unit": 0.88, "dimensions_of_bonding": 3, "is_polar": false, "nearest_neighbours_Å": {"Sr–Mg": 3.55, "Sr–Ca": 3.9}, "neighbours": {"Sr1": "3 Mg (2 at 3.74 and 1 at 4.00 Å), 9 Sr at 4.09 to 4.62 Å and 1 Ca at 4.14 Å", "Sr2": "1 Mg at 3.55 Å, 8 Sr at 3.86 to 4.39 Å and 1 Ca at 3.90 Å [2 more Mg at 4.34 Å]", "Sr3": "3 Mg (1 at 3.72 and 2 at 3.81 Å), 8 Sr at 4.05 to 4.39 Å and 2 Ca at 4.29 Å", "Sr4": "1 Mg at 3.65 Å, 9 Sr at 4.00 to 4.47 Å and 2 Ca at 4.37 Å", "Ca": "12 Sr at 3.90 to 4.37 Å [cuboctahedron]", "Mg": "8 Sr at 3.55 to 4.00 Å"}, "lowest_mixture_of_other_formulas": [{"formula": "Sr", "share_of_atoms": 0.727}, {"formula": "CaMg2", "space_group": "P6_3/mmc", "share_of_atoms": 0.273, "formation_energy_eV_per_atom": -0.131, "structure_is_from": "the Materials Project"}], "energy_above_that_mixture_meV_per_atom": 57}, "structure": {"cell": {"a": 19.529, "b": 6.206, "c": 9.612, "beta": 114.71}, "sites": [["Sr", "4i", 0.1121, 0, 0.4729], ["Sr", "4i", 0.1852, 0, 0.9382], ["Sr", "4i", 0.3423, 0, 0.7656], ["Sr", "4i", 0.449, 0, 0.2633], ["Ca", "2a", 0, 0, 0], ["Mg", "4i", 0.2819, 0, 0.3436]], "relaxed_in": "r²SCAN", "before_relaxation": {"source": "a calculated one from the Alexandria database", "space_group": "C2/m", "cell": {"a": 19.492, "b": 6.108, "c": 9.444, "beta": 113.1}, "sites": [["Sr", "4i", 0.112, 0, 0.4723], ["Sr", "4i", 0.184, 0, 0.9363], ["Sr", "4i", 0.3425, 0, 0.7687], ["Sr", "4i", 0.4511, 0, 0.2635], ["Ca", "2a", 0, 0, 0], ["Mg", "4i", 0.2813, 0, 0.3417]]}}, "notes_on_the_results": {"notes": ["The magnetic order is undecided, since no order with opposed spins was tried. DFT often gives a metal weak moments that the real one lacks, so this one's may not be real."]}, "run_times": {"relaxation_and_ground_state": ["The learned potential PET-MAD, first guess at the structure, which DFT may not use (11 atoms): 10 s on 4 vCPUs (Intel Xeon).", "r²SCAN single point, 2 runs (11 atoms): 30 s (72 k-points, light settings) and 63 s (24 k-points, spin-polarised) on 4 vCPUs (Intel Xeon).", "r²SCAN single point, 2 runs (11 atoms, 72 k-points, spin-polarised, light settings): 44 to 45 s each on 16 vCPUs (Intel Xeon).", "r²SCAN relaxation, 4 runs (11 atoms): from 14 s (200 k-points, 3 steps) to 2.4 min (200 k-points, spin-polarised, 2 steps) on 16 vCPUs, summing to 4.2 min.", "r²SCAN single point with band energies (11 atoms, 200 k-points, bands at 141 k-points, spin-polarised): 2.0 min on 16 vCPUs (Intel Xeon).", "Together these used 2.2 vCPU-hours."]}}